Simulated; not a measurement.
{"step": "CH3CH(C)NCHCNCCH2* + O* → CH3CH(C)NCHCNCCH* + OH*", "face": "Ni(111)", "about": "Part of a network of reactions for the thermal atomic layer deposition of Ni on itself. The slab was cut from the crystal at rev-vdW-DF2's lattice (a = 3.497 Å), and is 6.1 Å thick, with its lowest 50% of atoms held. It's a magnet in rev-vdW-DF2, with up to 0.7 μB on an atom, and the learned potentials that proposed its structures take no spin. In rev-vdW-DF2's tests of this slab with Cl, CO and an adatom, a finer k-mesh than the energies' moved an energy of adsorption by up to 0.01 eV (0.8%), a wider cell (where the site was the same) by 0.007 eV (0.4%), and more held layers by 0.01 eV (0.6%), where the percentages are of those energies' mean size. r²SCAN+rVV10 makes the clean slab a stronger magnet than rev-vdW-DF2 does (0.81 μB an atom against 0.65), and can stand apart on it: counted from CH₄ and H₂, it puts a C atom 0.48 eV higher, against at most 0.13 on the pure metals without spin.", "method": "Plane-wave PAW DFT in our DFT code. rev-vdW-DF2 made the structures and vibrations, from starts that learned potentials proposed, and r²SCAN+rVV10, optB88-vdW and RPBE are single points on those structures. optB88-vdW is close kin to rev-vdW-DF2, so their agreement shows little, and RPBE has no dispersion, so it binds large fragments too weakly. A star marks what is adsorbed. Each fragment is alone in its cell on a clean face, where a film that grows is crowded and rough. Energies are electronic, with no zero-point energy unless they say so. The slab is Ni100, with its lowest 50 atoms held, in a cell of 1.32 nm² by 22.5 Å, with a dipole correction. Its k-mesh is 2×2 shifted for structures and 2×2 shifted for energies, which are extrapolated from a Gaussian smearing of 0.2 eV. Each energy had a search for lower electronic states. rev-vdW-DF2's also tested for a magnet, and the other methods have spin only where it found one. Wavenumbers are with the slab held still, so by the reduced mass the stretch of a bond to one of its atoms is too low, by up to about half where that atom is much the lighter. Reactants and products are each at their lowest found, and apart, from runs that aren't among those timed here. Atoms count as bonded within 1.22 times the sum of their covalent radii plus 0.1 Å, and hollows of different stacking aren't told apart.", "search": "The learned potential PET-MAD began 18 scans and 40 guesses with the bonds half made, and refined the lowest, which it also tried at 24 other places. Another learned potential climbed from 32 copies of the lowest tops. DFT tried 4 of the lowest paths, and a lower one may exist. Moves between sites and conformers are taken to be faster than the step. One calculator jumped between all these structures, which is the likely cause of any warning on its trajectory's energy.", "known_errors": ["Against 15 barriers of small molecules on Ru, Rh, Ir and NiAl, derived from measurements (three are those of functionals that match molecular beams, one of them RPBE), the mean absolute error was 0.41 eV (46% of the mean size) in rev-vdW-DF2, 0.50 (55%) in r²SCAN+rVV10, 0.35 (39%) in optB88-vdW and 0.16 (18%) in RPBE. On average rev-vdW-DF2 put the 7 from the gas 0.56 eV (77%) too low, the 5 splittings on the surface 0.29 eV (31%) too low and the 3 recombinations 0.28 eV (22%) too high. In rev-vdW-DF2, 29 differences between them of over 0.2 eV (0.87 on average) were 58% off, and 86% had the right sign. So rev-vdW-DF2 missed our pass mark (0.2 eV and 25%, with differences under 50% off and 85% right in sign). RPBE met it. Trends between faces are barely tested. No measured case had a halogen, a precursor or a large ligand, or was on Mo or a silicide.", "A random 162 steps were searched again on PET-MAD alone, about three times as hard and from another seed. In rev-vdW-DF2 its top was over 0.1 eV lower (about 14% of a typical barrier) in 24, and that much higher in 11. Only 10 of the lower ones were converged saddles that lead to the products, and those were at most 0.5 eV lower.", "As a test of the program alone, VASP made r²SCAN+rVV10 single points on the same structures for 1099 steps of smaller fragments without spin. Its barriers differed from our DFT code's by a mean 0.004 eV (0.6% of their mean size), and by at most 0.03."], "outcome": "The top is a saddle that was converged on DFT's forces, with a negative curvature along its mode. DFT relaxations from its two sides gave the structures before and after it. Those could stop at 0.05 eV/Å, so either may be a shelf and no true minimum.", "top_above_the_reactants_eV": {"rev-vdW-DF2": 0.93, "r²SCAN+rVV10": 0.85, "optB88-vdW": 1.03, "RPBE": 0.99, "range": "0.18 eV, 19% of their mean size (0.18 eV without RPBE)"}, "reaction_energy_eV": {"rev-vdW-DF2": 0.1, "r²SCAN+rVV10": -0.07, "optB88-vdW": 0.07, "RPBE": 0.0, "range": "0.17 eV, of values near zero (0.17 eV without RPBE)", "signs": "differ"}, "rates": {"about": "By transition-state theory, at kT/h over the highest in free energy of the top and the two sides, with no tunnelling, diffusion or count of equivalent paths. Where two fragments meet, a constant is per site, and is to be multiplied by both coverages. The adsorbate's atoms vibrate harmonically on a rigid slab, with imaginary modes and those under 50 cm⁻¹ raised to that, which understates the entropy of what is loosely bound.", "°C": [200, 300, 400], "forward": {"rev-vdW-DF2_zero_point_change_to_the_top_eV": -0.15, "rev-vdW-DF2_prefactor_over_the_top_at_300_°C_per_s": "1.9e+13", "log10_rate_constant_per_s": {"rev-vdW-DF2": [4.9, 6.4, 7.5], "r²SCAN+rVV10": [5.8, 7.1, 8.1], "optB88-vdW": [3.9, 5.6, 6.8], "RPBE": [4.2, 5.9, 7.0], "range": [1.9, 1.5, 1.3], "range_without_RPBE": [1.9, 1.5, 1.3]}}, "backward": {"rev-vdW-DF2_zero_point_change_to_the_top_eV": -0.14, "rev-vdW-DF2_prefactor_over_the_top_at_300_°C_per_s": "8.0e+12", "log10_rate_constant_per_s": {"rev-vdW-DF2": [5.5, 6.8, 7.8], "r²SCAN+rVV10": [4.6, 6.1, 7.1], "optB88-vdW": [4.1, 5.7, 6.8], "RPBE": [3.8, 5.4, 6.5], "range": [1.7, 1.4, 1.3], "range_without_RPBE": [1.4, 1.1, 1.0]}}}, "in_rev-vdW-DF2": {"apart": {"CH3CH(C)NCHCNCCH2*": "C to 3 Ni (×3); N to 1 Ni (×2); C to 1 Ni (×2)", "O*": "O to 3 Ni", "CH3CH(C)NCHCNCCH*": "C to 3 Ni; N to 1 Ni; C to 1 Ni; C to 2 Ni (×2)", "OH*": "O to 3 Ni"}, "along_the_path": {"before": {"eV_against_the_top_on_the_structures_mesh": -0.85, "parting_C14–H15_Å": 1.1, "forming_H15–O17_Å": 2.98, "bonded": "C to 3 Ni; N to 1 Ni (×2); C to 1 Ni (×2); C to 2 Ni (×2); O to 3 Ni"}, "top": {"eV_against_the_top_on_the_structures_mesh": 0.0, "parting_C14–H15_Å": 1.39, "forming_H15–O17_Å": 1.31, "bonded": "C to 3 Ni; N to 1 Ni; C to 2 Ni (×3); H to 1 Ni; O to 3 Ni"}, "after": {"eV_against_the_top_on_the_structures_mesh": -1.0, "parting_C14–H15_Å": 3.02, "forming_H15–O17_Å": 0.98, "bonded": "C to 3 Ni (×4); N to 1 Ni (×2); C to 1 Ni; O to 2 Ni"}}, "at_the_top": {"bonds_to_the_slab_Å": {"C1–Ni(s)": [1.83, 1.84, 1.86], "N8–Ni(s)": [1.92], "C11–Ni(s)": [1.9, 2.04], "C13–Ni(s)": [1.92, 2.02], "C14–Ni(s)": [2.03, 2.15], "H15–Ni(s)": [1.8], "O17–Ni(s)": [1.87, 1.88, 2.1]}, "own_bonds_Å": {"C1–C2": 1.52, "C2–C4": 1.53, "C2–N8": 1.48, "N8–C9": 1.32, "C9–C11": 1.44, "C11–N12": 1.38, "N12–C13": 1.32, "C13–C14": 1.39, "C14–H15": 1.39}, "bader_charge_e": -1.89, "bader_charges_e": {"C1": -0.45, "C2": 0.33, "C4": 0.03, "N8": -1.03, "C9": 0.51, "C11": 0.16, "N12": -1.05, "C13": 0.29, "C14": -0.34, "O17": -0.93}, "work_function_eV": {"clean": 5.34, "with_it": 4.73}, "d_band_centre_of_the_bonded_atoms_when_clean_eV": -1.46, "moment_of_the_cell_μB": {"clean": 64.57, "with_it": 60.5}, "largest_move_of_a_slab_atom_Å": 0.2, "wavenumbers_cm-1": "1507i 88 112 151 182 190 214 229 246 285 312 326 356 369 385 392 437 455 481 512 539 559 603 631 711 836 855 924 947 978 1028 1037 1056 1071 1097 1176 1212 1255 1307 1331 1346 1408 1426 1428 1506 2892 2938 2988 3012 3021 3026", "structure_Å": "C1 0.00 0.00 1.17; C2 -0.11 0.80 2.46; H3 -0.96 0.44 3.06; C4 1.16 0.80 3.30; H5 2.00 1.21 2.72; H6 1.41 -0.23 3.59; H7 1.02 1.40 4.21; N8 -0.41 2.16 1.94; C9 -1.53 2.77 2.29; H10 -2.12 2.41 3.15; C11 -1.96 3.95 1.58; N12 -2.85 4.78 2.22; C13 -3.16 5.89 1.58; C14 -3.88 7.08 1.71; H15 -5.20 6.65 1.74; H16 -3.70 7.82 2.50; O17 -6.31 6.12 1.32; Ni(s) -0.03 -1.57 0.17; Ni(s) -1.29 0.44 -0.07; Ni(s) 1.32 0.45 -0.01; Ni(s) 0.09 2.56 0.13; Ni(s) -2.47 2.62 0.10; Ni(s) -1.13 4.71 0.04; Ni(s) -3.72 4.73 0.03; Ni(s) -2.45 6.91 0.12; Ni(s) -4.96 7.03 -0.01; Ni(s) -6.20 4.72 0.09; Ni(s) -7.47 6.95 0.09"}}, "notes": ["Whatever has over nine atoms other than H is in a wider cell than the rest. Each energy is taken against its own cell's clean slab."], "doubts": ["Some of these results are doubtful; see the notes after them."], "notes_on_the_results": {"doubts": ["The top changes the cell's moment by -4.1 μB in rev-vdW-DF2, but by -1.6 in r²SCAN+rVV10, so their magnetic states may differ."]}, "run_times": ["a search for a fragment's poses with the learned potential PET-MAD (116 atoms): 1,501 s on 16 vCPUs (Intel Xeon).", "a search for a step's saddles with the learned potential PET-MAD (117 atoms): 2,209 s on 16 vCPUs (Intel Xeon).", "rev-vdW-DF2 search for a saddle and its ends in our DFT code, with the learned potential PET-MAD choosing the steps, 2 runs (117 atoms): 1,085 to 7,664 s each on 16 vCPUs (AMD EPYC, Intel Xeon).", "rev-vdW-DF2 relaxation of a slab in our DFT code (100 atoms): 535 s on 16 vCPUs (Intel Xeon).", "rev-vdW-DF2 single point on a slab in our DFT code, with a search for lower electronic states, 3 runs (100 to 117 atoms): 277 to 462 s each on 16 vCPUs (AMD EPYC, Intel Xeon).", "r²SCAN+rVV10 single point on a slab in our DFT code, with a search for lower electronic states, 2 runs (100 to 117 atoms): 539 to 543 s each on 16 vCPUs (AMD EPYC).", "optB88-vdW single point on a slab in our DFT code, with a search for lower electronic states, 2 runs (100 to 117 atoms): 272 to 596 s each on 16 vCPUs (AMD EPYC, Intel Xeon).", "RPBE single point on a slab in our DFT code, with a search for lower electronic states, 2 runs (100 to 117 atoms): 229 to 1,196 s each on 16 vCPUs (AMD EPYC, Intel Xeon).", "searches for saddles and their ends with a learned potential, and not DFT (117 atoms): 16 s on one shared H100.", "rev-vdW-DF2 force constants of an adsorbate by finite differences in our DFT code, 3 runs (117 atoms): 1,645 to 2,111 s each on 16 vCPUs (AMD EPYC, Intel Xeon)."]}